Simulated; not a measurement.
{"formula": "YPdAg", "space_group": "Cmcm", "property": "Bader charges", "method": {"name": "r²SCAN, with Bader's analysis of the density", "program": "our DFT code", "known_error": "In our tests on over 100 crystals, our DFT code's and VASP's mean charges of an element differed by 0.01 e in the median, and by about 0.3 e at most, in perchlorates, where our DFT code's match a calculation with all the electrons."}, "notes": ["A Bader charge is not an oxidation state: in a salt it's usually smaller, and in an alloy it also counts how the atoms share the space.", "Our own script averages the atoms' charges, and gives any maximum of the density on a bond between two like atoms of a non-metal or metalloid to those atoms.", "Electrons between the atoms, as in an electride, count as an atom's unless the density has a maximum there."], "structure": {"cell": {"a": 4.529, "b": 9.576, "c": 5.651}, "sites": [["Y", "4c", 0, 0.3031, 0.25], ["Pd", "4c", 0, 0.6098, 0.25], ["Ag", "4a", 0, 0, 0]], "relaxed_in": "r²SCAN", "starting_structure": "a calculated one from the Alexandria database"}, "values": {"mean_charges_e": {"Y": 1.72, "Pd": -1.26, "Ag": -0.46}, "mean_basin_volumes_Å3": {"Y": 15.6, "Pd": 24.6, "Ag": 21.1}}, "ground_state": {"method": "r²SCAN", "program": "our DFT code", "energy_above_hull_meV_per_atom": 0, "magnetic_order": "none"}, "run_times": {"this_property": ["Our DFT code, r²SCAN single point with Bader charges (6 atoms, 756 k-points): 22 s on 4 vCPUs (AMD EPYC)."]}}